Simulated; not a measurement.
{"formula": "SiTe", "space_group": "Cmc2_1", "property": "lattice thermal conductivity", "of": {"temperature_K": 600}, "method": {"name": "the phonons' Boltzmann equation with three-phonon, four-phonon and isotope scattering, and wave-like tunnelling between branches, on forces from r²SCAN+rVV10", "program": "The DFT code, phono3py 4.13 and FourPhonon 1.3, with our own scripts for the force constants", "known_error": "In our test of r²SCAN+rVV10 near 300 K on 14 crystals of layers or chains, and none of molecules, it was typically a factor of 1.4 from the measured value, and mostly too high."}, "notes": ["The conductivity is a mean over directions, for the perfect lattice as it is at 0 K, whether or not that survives to this temperature.", "The force constants were fitted to the forces in 192 randomly displaced supercells, with Born charges found by perturbation theory with r²SCAN.", "Across weak bonds the value is the least sure: in three layered crystals, other random supercells moved it by 11 to 24%, and the ratio of the best direction to the worst by up to 37%.", "The strongest bonds set the cubic forces' share, which says little of a loosely held atom.", "The carriers' medians are weighted by the heat that each mode carries, and that of the free path needn't be the product of the other two. These medians follow whichever modes still carry the heat, so more scattering can raise them.", "The carriers' speed along a direction is only its part that way, and the figures that name no direction are of the mean.", "Branches are counted from the lowest at each wavevector.", "The phonons' mesh has 3,610 wavevectors, and a listed mode's share of the heat is that of all its equivalent wavevectors together. The modes nearest Γ also stand for the longer waves that the mesh misses, so their shares, and those of the lowest frequencies, depend on the mesh. The four-phonon rates are sampled at random, so the lifetime and share of a mode that is scattered mostly that way can be far off.", "Tunnelling between branches is in the conductivity, and is left out of the shares of the heat and of the medians.", "The grains' walls are taken to scatter every phonon. The values by axis within one grain have the bulk crystal's tunnelling.", "Wavevectors q are in the reciprocal axes of the conventional cell. After ≡ comes the shortest equivalent one.", "The values leave out spin–orbit coupling.", "The remaining notes are on the crystal's structure and ground state.", "Without spin–orbit coupling, a narrow gap in r²SCAN+rVV10 of a compound of Sb, Te, Hg or Tl can be too wide as well as too narrow."], "values": {"conductivity_W_per_m_K": 4.4, "conductivity_by_axis_W_per_m_K": {"a": 6.1, "b": 0.76, "c": 6.3}, "isotopically_pure_conductivity_W_per_m_K": 4.5, "conductivity_in_100_nm_grains_W_per_m_K": 3.5, "conductivity_by_axis_within_one_100_nm_grain_W_per_m_K": {"a": 4.4, "b": 0.47, "c": 5.5}, "frequency_below_which_heat_is_carried_in_100_nm_grains_cm-1": {"50%": 68, "90%": 253}, "percent_of_heat_by_the_lowest_three_branches_in_100_nm_grains": 53, "lattice_thermal_diffusivity_mm2_per_s": 3.1, "isochoric_heat_capacity_MJ_per_m3_K": 1.4, "heat_carriers": {"median_free_path_nm": 12, "median_speed_km_per_s": 2.1, "median_lifetime_ps": 6.8, "percent_of_heat_capacity_that_carries_half_the_heat": 7.2}, "heat_carriers_along_the_best_direction": {"median_speed_km_per_s": 1.9, "median_lifetime_ps": 4.9, "percent_of_heat_capacity_that_carries_half_the_heat": 6.5}, "heat_carriers_along_the_worst_direction": {"median_speed_km_per_s": 1.2, "median_lifetime_ps": 23, "percent_of_heat_capacity_that_carries_half_the_heat": 0.16}, "frequency_below_which_heat_is_carried_cm-1": {"50%": 57, "90%": 222}, "percent_of_heat_by_frequency_cm-1": {"0 to 50": 43, "50 to 100": 32, "100 to 150": 5, "150 to 200": 7, "200 to 250": 5, "250 to 300": 3, "300 to 350": 2, "over 350": 4}, "percent_of_heat_by_branch": {"1": 16, "2": 19, "3": 25, "4": 8, "5": 6, "6": 4, "7 to 12": 21}, "modes_that_carry_the_most_heat": [{"branch": 3, "at": "q = (1/19, 0, 1/19)", "equivalent_wavevectors": 4, "frequency_cm-1": 24, "speed_km_per_s": 4.4, "lifetime_ps": 80, "percent_of_heat": 2.4}, {"branch": 3, "at": "q = (1/19, 0, 0)", "equivalent_wavevectors": 2, "frequency_cm-1": 22, "speed_km_per_s": 4.8, "lifetime_ps": 92, "percent_of_heat": 2.0}, {"branch": 3, "at": "q = (1/19, 1/5, 1/19)", "equivalent_wavevectors": 8, "frequency_cm-1": 27, "speed_km_per_s": 4.1, "lifetime_ps": 28, "percent_of_heat": 1.3}, {"branch": 3, "at": "q = (2/19, 1/5, 1/19)", "equivalent_wavevectors": 8, "frequency_cm-1": 46, "speed_km_per_s": 4.0, "lifetime_ps": 22, "percent_of_heat": 0.9}, {"branch": 3, "at": "q = (1/19, 1/5, 0)", "equivalent_wavevectors": 4, "frequency_cm-1": 27, "speed_km_per_s": 4.3, "lifetime_ps": 27, "percent_of_heat": 0.8}, {"branch": 3, "at": "q = (2/19, 0, 1/19)", "equivalent_wavevectors": 4, "frequency_cm-1": 44, "speed_km_per_s": 4.2, "lifetime_ps": 34, "percent_of_heat": 0.8}, {"branch": 3, "at": "q = (0, 1/5, 0)", "equivalent_wavevectors": 2, "frequency_cm-1": 12, "speed_km_per_s": 2.4, "lifetime_ps": 130, "percent_of_heat": 0.7}, {"branch": 2, "at": "q = (1/19, 1/5, 1/19)", "equivalent_wavevectors": 8, "frequency_cm-1": 21, "speed_km_per_s": 3.4, "lifetime_ps": 20, "percent_of_heat": 0.7}], "heat_capacity_weighted_anharmonic_linewidth_percent_of_frequency": 1.8, "cubic_forces_at_classical_thermal_displacements_percent_of_harmonic": 23, "four_phonon_percent_of_heat_carrying_phonons_scattering": 18, "tunnelling_percent_of_conductivity": 1}, "structure": {"cell": {"a": 3.839, "b": 14.692, "c": 4.066}, "sites": [["Si", "4a", 0, 0.0414, 0], ["Te", "4a", 0, 0.3496, 0.3936]], "relaxed_in": "r²SCAN+rVV10", "starting_structure": "a calculated one from the Alexandria database"}, "ground_state": {"method": "r²SCAN+rVV10", "program": "dft", "energy_above_hull_meV_per_atom": 58, "magnetic_order": "none"}, "notes_on_the_results": {"notes": ["The conductivity would be 31% higher without four-phonon scattering, and 7% lower in the relaxation-time approximation.", "Our own correction for the longest sound waves, which phono3py's mesh samples poorly, gives 5% of the conductivity.", "By the fitted force constants, the lowest optical mode at Γ is 57 cm⁻¹, moving the atoms mostly along c, with 99% of its kinetic energy on Te; and the lowest mode of the waves that double the cell, at the zone-boundary point q = (1, 0, 0) ≡ (0, 1, 0), is 24 cm⁻¹, moving the atoms mostly along c, with 77% of its kinetic energy on Te and 23% on Si. Under 40 cm⁻¹ the fit can be off by tens of cm⁻¹, and can hide a weak instability.", "A separate calculation of its harmonic spectrum, by frozen waves, found no imaginary mode at its own wavevectors."]}, "run_times": {"this_property": ["Drawing of randomly displaced supercells: 1 s on 4 vCPUs (Intel Xeon).", "r²SCAN+rVV10 single point, 137 runs: from 6 s (16 atoms, 2×2×2 k-mesh) to 48 s (32 atoms, 18 k-points) on 4 vCPUs, summing to 34 min.", "r²SCAN+rVV10 single point, 59 runs: from 5 s (24 atoms, 12 k-points) to 15 s (32 atoms, 12 k-points) on 16 vCPUs, summing to 7.4 min.", "r²SCAN DFPT permittivity and Born charges with their ground state (4 atoms, 336 k-points, further k-points of its own for the field's response): 66 s on 4 vCPUs (Intel Xeon 6975P-C).", "phono3py and FourPhonon, phonon Boltzmann transport with three-phonon scattering and randomly sampled four-phonon processes, after a fit of force constants to given forces (4 atoms, 3,610 three-phonon q-points): 4.8 min on 16 vCPUs (AMD EPYC).", "Together these used 5.6 vCPU-hours."]}}